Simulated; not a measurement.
{"formula": "KS2O3", "space_group": "Cc", "property": "point defect", "of": {"defect": "Cl on O's site", "site": ["O", "4a", 0.1162, 0.058, 0.4388]}, "method": {"name": "DD-RSH-CAM supercell at one k-point, with the atoms held where r²SCAN left them after a search in PBEsol, and corrected for its size", "program": "VASP 6.6.1, with our DFT code for the band gap and the permittivities, and pydefect 0.10.1 for the correction", "known_error": "Seventeen donors' levels were 0.19 eV from measured ones on average, but the six deeper than 0.1 eV were 0.4 off and the worst 1.7."}, "notes": ["VASP then ran DD-RSH-CAM on four of the defect's structures and on the perfect cell, with the atoms held. Those are the states that were stable in r²SCAN or might become so, and the hybrid hasn't tested any other charge. The valence-band top is the perfect cell's highest level, moved by r²SCAN's step from its k-point to the true top, and the gap of 7.4 eV is DD-RSH-CAM's by our DFT code. DD-RSH-CAM's share of exact exchange falls from 100% at short range to 39% at long range, which is the inverse of the crystal's electronic permittivity, and is half way between at 0.4 Å.", "Only the nearest neighbours are listed, so longer bonds may be left out.", "In our tests on nine oxides of Zn, Cd or main-group metals, DD-RSH-CAM's gap was always wider than the measured one, by 0.7 eV on average. So this gap may be too wide, and levels may lie nearer one edge or both than is given.", "The remaining notes are on the crystal's structure and ground state.", "The gap in r²SCAN is typically 20 to 30% too narrow, by our tests."], "caution": "Some of these results are doubtful; see the notes after them.", "structure": {"cell": {"a": 22.225, "b": 8.005, "c": 10.137, "beta": 102.48}, "sites": [["K", "4a", 0, 0.0725, 0], ["K", "4a", 0.1551, 0.4118, 0.0613], ["K", "4a", 0.2053, 0.1151, 0.6763], ["K", "4a", 0.2918, 0.3453, 0.3906], ["S", "4a", 0.0099, 0.4468, 0.1759], ["S", "4a", 0.0319, 0.3104, 0.3458], ["S", "4a", 0.0551, 0.3165, 0.7326], ["S", "4a", 0.1188, 0.1941, 0.3451], ["S", "4a", 0.2727, 0.1699, 0.0069], ["S", "4a", 0.3639, 0.3707, 0.7187], ["S", "4a", 0.3688, 0.2108, 0.023], ["S", "4a", 0.3783, 0.1429, 0.8372], ["O", "4a", 0.0136, 0.1993, 0.6497], ["O", "4a", 0.0585, 0.3012, 0.877], ["O", "4a", 0.1153, 0.3315, 0.6979], ["O", "4a", 0.1162, 0.058, 0.4388], ["O", "4a", 0.1179, 0.1438, 0.2062], ["O", "4a", 0.1674, 0.3167, 0.3959], ["O", "4a", 0.2405, 0.299, 0.9168], ["O", "4a", 0.2595, 0.0012, 0.9537], ["O", "4a", 0.2656, 0.1891, 0.1463], ["O", "4a", 0.2972, 0.3908, 0.6711], ["O", "4a", 0.3917, 0.5041, 0.8089], ["O", "4a", 0.395, 0.3293, 0.6102]], "relaxed_in": "r²SCAN", "starting_structure": "a measured one from the Crystallography Open Database"}, "values": {"host_band_gap_eV": 7.41, "stable_charges": [1, -1], "further_charges_may_be_stable": true, "transition_levels": [{"charges": "+1/-1", "above_valence_band_eV": 3.63, "below_conduction_band_eV": 3.78}]}, "ground_state": {"method": "r²SCAN", "program": "our DFT code", "energy_above_hull_meV_per_atom": 39, "magnetic_order": "none"}, "notes_on_the_results": {"notes": ["Charges from +1 to −1 were calculated, in a supercell of 96 atoms whose images lie 11.8 Å apart. There, at one mean-value k-point, away from Γ, VASP relaxed 13 defect structures with PBEsol, and then, with r²SCAN, the best at each charge that the defect held. A relaxation stops, often at its first step in the second functional, once it is predicted to gain under 4 meV more in the first or 8 meV in the second, and that gain is counted. One that runs out of steps may have up to 50 meV left. The size correction (after Kumagai and Oba) uses a static permittivity taken as 5.4 to 6.0 by axis. In our DFT code's perturbation theory with r²SCAN a polar vibration is too near zero in frequency to fix the permittivity, and that vibration is taken as real and very soft. Of three sites it is on the one that is lowest at a charge of +1, by 0.09 and 0.19 eV in PBEsol. Its other charges were started only there, and on another site its levels may differ. Of the twelve sites that O has, only three were calculated.", "As the Fermi level rises through the gap, the defect's charge goes from +1 to −1. (+1/−1) lies 3.63 eV above the valence-band top and 3.78 eV below the conduction-band bottom. It takes more than one electron at once, but there the charge 0 lies 0.02 eV higher, so near that a negative U isn't shown.", "Counting from the valence-band top, the study from r²SCAN's energies, in HSE06's gap of 5.1 eV, has (+1/0) unsettled at 1.50 eV; (0/−1) at 2.81 eV. That puts (0/−1) 2.31 eV below HSE06's conduction-band bottom. That study's energy at a charge of 0 isn't plain r²SCAN's, whose self-interaction tends to spread a carrier. The trapped hole's energy is taken from its orbital, as calculated in the same structure without that carrier.", "At a charge of +1, it has 1 S at 2.02 Å, where O had 1 S at 1.45 Å, and lies 0.3 Å off the site. At a charge of −1, it has 2 S at 2.87 to 3.35 Å, 4 K at 2.97 to 3.13 Å and 6 O at 2.97 to 3.48 Å, where O had 1 S at 1.45 Å, 4 O at 2.46 to 3.19 Å and 2 K at 2.80 to 2.97 Å, and lies 0.9 Å off the site, and one O atom has moved 1.2 Å away from the defect's site.", "At a charge of −1, DD-RSH-CAM leaves a force of 3.0 eV/Å, net of any in the perfect cell, on an atom, so that state might gain up to some tenths of an eV by relaxing. With self-interaction taken out, the study in r²SCAN traps a hole 2.81 eV from the valence-band top, at a charge of 0. Methods can differ by half an eV or more on such a carrier, even on one structure."]}, "run_times": {"this_property": ["Our DFT code, r²SCAN DFPT permittivity and Born charges with their ground state (48 atoms, 15 k-points, further k-points of its own for the field's response): 32 s on 16 vCPUs (AMD EPYC).", "Our DFT code, RPA@r²SCAN dielectric matrix at one q-point with its ground state (48 atoms, 1 k-point, 3,673 empty bands, 100 eV screening cutoff): 4.6 min on 16 vCPUs (Intel Xeon).", "Our DFT code, DD-RSH-CAM single point (48 atoms, 9 k-points): 5.2 min on 32 vCPUs (AMD EPYC).", "Our DFT code, DD-RSH-CAM's screened stand-in single point with band energies (48 atoms, 9 k-points, bands at 2 k-points): 5.3 min on 32 vCPUs (Intel Xeon).", "Our DFT code, r²SCAN single point (48 atoms, 15 k-points): 39 s on 4 vCPUs (Intel Xeon 6975P-C).", "Our DFT code, HSE06 single point with band energies (48 atoms, 9 k-points, bands at 2 k-points): 4.8 min on 32 vCPUs (Intel Xeon).", "Our DFT code, r²SCAN single point with band energies (48 atoms, 30 k-points, bands at 4 k-points): 99 s on 4 vCPUs (Intel Xeon Platinum 8259CL).", "Our DFT code, r²SCAN DFPT Γ-point phonons, permittivity and Born charges with their ground state (48 atoms, 15 k-points, further k-points of its own for the field's response): 10 s on one H100 GPU.", "pydefect, finite-size charge corrections, 31 runs: 2 to 5 s each on 4 vCPUs (AMD EPYC), summing to 97 s.", "Its runs, timed or not, include those on the perfect crystal, and the semilocal search for the defect's structures."]}}